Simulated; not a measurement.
{"formula": "Cs4Mg3H10", "space_group": "Cmce", "property": "point defect", "of": {"defect": "Sc on Mg's site", "site": ["Mg", "8f", 0, 0.1168, 0.8441]}, "method": {"name": "r²SCAN supercell at one k-point, searched from several starting structures in PBEsol, corrected for its size, and set against HSE06's band edges", "program": "VASP 6.6.1, with our DFT code for the band edges and the permittivity, and pydefect 0.10.1 for the correction"}, "notes": ["The remaining notes are on the crystal's structure and ground state.", "The measured crystal that matches it was made under high pressure, and may be only metastable at normal pressure.", "The gap in r²SCAN is typically 20 to 30% too narrow, by our tests."], "caution": "Some of these results are doubtful; see the notes after them.", "values": {"host_band_gap_eV": 4.27, "stable_charges": [1, 0, -1], "further_charges_may_be_stable": true, "transition_levels": [{"charges": "+1/0", "above_valence_band_eV": 2.93, "below_conduction_band_eV": 1.34}, {"charges": "0/-1", "above_valence_band_eV": 4.2, "below_conduction_band_eV": 0.07}], "formation_energy_with_fermi_level_at_valence_band_top_eV": {"+1": -1.76, "0": 1.17, "-1": 5.37, "-2": 10.26}, "formation_energy_with_fermi_level_in_mid_gap_eV": 0.37, "growth_for_these_energies": {"chemical_potentials_from_elements_at_0_K_eV": {"Sc": -1.07, "Mg": 0.0}, "in_equilibrium_with": ["elemental Cs", "elemental Mg", "solid ScH₂ from the Materials Project"]}, "unpaired_electrons": {"+1": 0, "0": 1, "-1": 2}, "capture_of_a_carrier": {"charge_before": 0, "captures": "hole", "zero_phonon_line_eV": 2.93, "relaxation_energy_eV": 0.64, "mean_phonon_energy_meV": 129, "huang_rhys_factor": null, "classical_barrier_to_nonradiative_capture_eV": 2.07, "emission_peak_if_radiative_eV": 2.3, "emission_width_at_300_K_eV": 0.68}}, "structure": {"cell": {"a": 6.236, "b": 14.729, "c": 13.708}, "sites": [["Cs", "8f", 0, 0.0464, 0.3609], ["Cs", "8f", 0, 0.2459, 0.1056], ["Mg", "4a", 0, 0, 0], ["Mg", "8f", 0, 0.1168, 0.8441], ["H", "8e", 0.25, 0.3918, 0.25], ["H", "8f", 0, 0.0235, 0.1416], ["H", "8f", 0, 0.2553, 0.3535], ["H", "16g", 0.2056, 0.0945, 0.9603]], "relaxed_in": "r²SCAN", "starting_structure": "a measured one, of the deuterated compound, from the Crystallography Open Database"}, "ground_state": {"method": "r²SCAN", "program": "our DFT code", "energy_above_hull_meV_per_atom": 0, "magnetic_order": "none"}, "notes_on_the_results": {"notes": ["Charges from +1 to −3 were calculated, in a supercell of 102 atoms whose images lie 11.9 Å apart. There, at one mean-value k-point, away from Γ, VASP relaxed 21 defect structures with PBEsol, and then, with r²SCAN, the best at each charge that the defect held. A relaxation stops, often at its first step in the second functional, once it is predicted to gain under 4 meV more in the first or 8 meV in the second, and that gain is counted. One that runs out of steps may have up to 50 meV left. The size correction (after Kumagai and Oba) uses a static permittivity of 7.1 to 9.8 by axis. Of two sites it is on the one that is lowest at a charge of +1, by 0.28 eV in PBEsol. Its other charges were started only there, and on another site its levels may differ.", "Aligned by the mean electrostatic potential, HSE06's valence-band top lies 0.42 eV below r²SCAN's, and its conduction-band bottom 0.11 eV above r²SCAN's, whose gap is 3.75 eV with the supercell's settings. Unless it is said below, a deep level stays put while those edges move, so its depth changes by that edge's shift.", "At a charge of +1, it has 6 H at 1.95 to 2.01 Å, where Mg had 6 H at 1.89 to 2.08 Å. At a charge of 0, with one unpaired electron and 88% of the atoms' spin on one Sc, it has 6 H at 2.01 to 2.11 Å, where Mg had 6 H at 1.89 to 2.08 Å. At a charge of −1, with two unpaired electrons and 80% of the atoms' spin on one Sc, it has 6 H at 2.06 to 2.16 Å, where Mg had 6 H at 1.89 to 2.08 Å.", "By these energies the crystal can't form from H₂ at 1000 K and 1 bar (−0.71 eV for H), so the growth that needs the least of that gas is taken, whether or not it is the best.", "At a charge of 0 the defect can capture a hole from the valence-band top, which frees 2.93 eV. The atoms then move, by 2.8 amu^½ Å in mass-weighted distance, and give 0.64 eV to phonons, so the emission peaks at 2.30 eV. Of that relaxation, 0.28 eV is the correction for the cell's size, mostly for the ions' polarisation beyond it. The motion and its forces are only those within the cell. By the forces that set off that motion, the phonons' mean energy is 129 meV, and so the Huang–Rhys factor is 4.9. That makes the band 0.67 eV wide at half its height in the cold, and 0.68 eV at 300 K. The two states' parabolas cross 2.1 eV up, which is the classical barrier to capture without light. Any error in HSE06's gap passes into these energies. Stiff modes rule the phonons' mean energy, and far softer ones the atoms' motion, so that Huang–Rhys factor can't be trusted. The hole is taken from its band's edge, though by this method it first traps itself in this crystal, by 0.39 eV, which would lower the zero-phonon line by as much. In our tests in GaN, this method's emission peaks were 0.15 to 0.9 eV too low.", "Where Sc has a partly filled d or f shell, its levels are less sure, since r²SCAN misplaces such a shell. At a charge of −3 a state with two unpaired electrons lay lowest in PBEsol, but had some of its charge in a band. So the one that was kept, with no unpaired electrons, may be an excited state, and that charge more stable than it seems.", "With the Fermi level at the valence-band top, the formation energy is 15.40 eV at a charge of −3. By these runs that charge is never stable, and in a larger cell the defect may not keep it.", "With the Fermi level less than 1.76 eV above the valence-band top its energy is below zero, so it would form until it had pushed the Fermi level back.", "At a charge of −2, where it isn't stable, the last carriers may be the band's own, which only so small a cell holds near the defect. The level (0/−1) lies inside r²SCAN's own conduction band, and would leave the gap if it moved with that edge to HSE06's. The level (0/−1) lies so near the conduction-band bottom that the charge −1 may not be stable. Each charge's spin was chosen at a k-point that splits degenerate levels, and in PBEsol unless another came close there, so a higher one may be the true one. Only the nearest neighbours are listed, so longer bonds may be left out. HSE06 often makes so wide a gap too narrow, by a few tenths of an eV or, in the widest, by over 2 eV, so levels may lie further from one edge or both than is given, and one just inside the true gap may be missed. The edges' error also passes into the formation energies of charged states, and of those with a shallow or localised carrier."], "on_the_method": {"known_error": "Twenty donors' levels were 0.15 eV from measured ones on average, but the seven deeper than 0.1 eV were 0.4 off and the worst 1.4; formation energies were 0.5 eV off for Schottky and Frenkel pairs, nearly all in halides, and a like calculation of neutral oxygen vacancies was 0.8 eV off."}}, "run_times": {"this_property": ["Our DFT code, r²SCAN single point (34 atoms, 16 k-points): 19 s on 4 vCPUs (Intel Xeon).", "Our DFT code, HSE06 single point with band energies (34 atoms, 12 k-points, bands at 2 k-points): 2.5 min on 16 vCPUs (AMD EPYC).", "Our DFT code, r²SCAN single point with band energies (34 atoms, 40 k-points, bands at 4 k-points): 7 s on 16 vCPUs (AMD EPYC).", "Our DFT code, r²SCAN DFPT Γ-point phonons, permittivity and Born charges with their ground state (34 atoms, 16 k-points, further k-points of its own for the field's response): 74 s on 16 vCPUs (AMD EPYC).", "pydefect, finite-size charge corrections, 26 runs: 2 to 4 s each on 4 vCPUs (AMD EPYC), summing to 67 s.", "Its runs, timed or not, include those on the perfect crystal, and any on an element, but not those behind its hull of competing phases."]}}